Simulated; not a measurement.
{"formula": "Cu5Si2S7", "space_group": "Cc", "property": "orbital make-up of the electronic states", "method": {"name": "r²SCAN, with Löwdin's projections of the states", "program": "our DFT code", "known_error": "In our tests on 61 crystals, our DFT code and VASP agreed within 0.05 eV on a centre and 1 point on a share nine times in ten, but another choice of orbitals often changes a share by 10 to 60% of itself, and typically moves a centre by 0.1 eV, or by 0.3 for an early metal's d and 0.7 for a metal's p."}, "notes": ["Our DFT code projects the states on free atoms' orbitals, made orthogonal by Löwdin's method, and our own script averages over energy, so counts and shares are approximate.", "A shell's centre is the mean energy of the middle 80% of its filled states, over all its element's atoms, and its marks are the means around their 10% and 90% points. Its count includes its share of the bonds, so a formally empty shell has one too.", "Energies are from the Fermi level, and states are counted down to −12 eV, or −17 for Si 3p and S 3p. A shell may have gaps between its marks, so its centre is a mean and needn't be a level. Weight in a distant band can pull a mark far out, and the centre too.", "Densities of states are of both spins, and are converged to about 5%, except beside narrow peaks and in dips. Those at the Fermi level are averaged over about 0.1 eV, so beside a steep edge they take in its tail.", "The rest of the states lies in shells that aren't named, such as most elements' outer s, or in no orbital, as between the atoms. Most metals' empty p shells aren't projected on, so their neighbours' counts and shares take in part of that weight.", "The remaining notes are on the crystal's structure and ground state.", "A real form can lie above another if it is made at high pressure or temperature. DFT can also misrank two forms, as r²SCAN puts rutile above anatase, and hcp Co above bcc."], "caution": "The crystal's structure or ground state is in some doubt; see the notes after the results.", "structure": {"cell": {"a": 16.249, "b": 6.304, "c": 9.544, "beta": 92.19}, "sites": [["Cu", "4a", 0, 0.1464, 0], ["Cu", "4a", 0.0682, 0.3261, 0.3533], ["Cu", "4a", 0.2147, 0.3355, 0.0727], ["Cu", "4a", 0.2846, 0.1762, 0.4361], ["Cu", "4a", 0.4292, 0.1718, 0.1474], ["Si", "4a", 0.1395, 0.1713, 0.7077], ["Si", "4a", 0.3554, 0.3356, 0.7755], ["S", "4a", 0.0391, 0.3266, 0.802], ["S", "4a", 0.1076, 0.1491, 0.1593], ["S", "4a", 0.171, 0.3302, 0.5215], ["S", "4a", 0.2475, 0.1695, 0.8631], ["S", "4a", 0.3195, 0.3443, 0.2348], ["S", "4a", 0.3915, 0.1692, 0.5934], ["S", "4a", 0.4516, 0.3204, 0.9339]], "relaxed_in": "r²SCAN", "starting_structure": "a measured one from the Crystallography Open Database"}, "values": {"filled_shells": {"Cu 3d": {"electrons_per_atom": 9.7, "centre_eV": -1.95, "lower_mark_eV": -4.0, "upper_mark_eV": -0.7}, "Si 3p": {"electrons_per_atom": 2.2, "centre_eV": null, "lower_mark_eV": null, "upper_mark_eV": -2.3}, "S 3p": {"electrons_per_atom": 4.8, "centre_eV": -4.22, "lower_mark_eV": -6.8, "upper_mark_eV": -0.8}}, "states_at_the_fermi_level_per_eV_per_atom": 0.53, "mean_states_per_eV_per_atom_in_ranges_from_the_fermi_level": {"−1.5 to 0 eV": 1.05, "−0.3 to 0 eV": 0.69, "0 to 0.3 eV": 0.24, "0 to 1.5 eV": 0.048}, "shares_at_the_fermi_level_percent": {"Cu 3d": 49, "S 3p": 45, "Si 3p": 2, "the rest": 4}, "states_at_the_fermi_level_per_eV_per_atom_of_its_element": {"Cu 3d": 0.73, "Si 3p": 0.061, "S 3p": 0.48}}, "ground_state": {"method": "r²SCAN", "program": "our DFT code", "energy_above_hull_meV_per_atom": 8, "magnetic_order": "none"}, "notes_on_the_results": {"notes": ["Part of Si 3p lies far down, among the s bands, which pull its lower mark down to −14.2 eV, and can pull its centre too, which comes out at −7.64 eV, so neither is given as a value.", "Within 1.5 eV of the Fermi level the density of states, per eV and atom and averaged over about 0.1 eV, is highest (1.41) at the lower end of that range. Within 1.5 eV of the Fermi level it is lowest (0.000) at +1.35 eV.", "The remaining notes are on the crystal's structure and ground state.", "The crystal lies 8 meV per atom above another structure of this formula, one built by analogy with a form of Cu₅Sn₂S₇, in space group C2.", "The ground state's Fermi level lies about 0.2 eV below a gap of about 2.1 eV, with 2 holes between them for every 28 atoms."]}, "run_times": {"this_property": ["Our DFT code, r²SCAN single point with density of states (28 atoms, 144 k-points, 847-point k-mesh for the density of states): 5.3 min on 16 vCPUs (AMD EPYC)."]}}